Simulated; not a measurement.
{"formula": "FeBO3", "space_group": "R-3c", "property": "the optical frequencies, with the atoms that move in each", "method": {"name": "lattice dynamics at Γ, starting from the crystal as relaxed in BEEF-vdW", "program": "VASP 6.6.1", "run_in": "BEEF-vdW", "as_run": ["VASP calculated the vibrations at Γ from displacements in BEEF-vdW, for the relaxed crystal, in its magnetic order."], "in_general": "The harmonic frequencies at the zone centre of the primitive cell are calculated in the ground state's own method and magnetic order, for a metal or an insulator. They leave out the longitudinal shift, anharmonicity and the rest of the zone, so they can't show that a crystal is stable. Against 15 or more crystals' measurements, r²SCAN's and HSE06's highest frequency was typically 2 or 3% off, more if soft. Our DFT code gives the force constants, or VASP the forces on displaced atoms, from which our own scripts take them. The scripts impose the crystal's symmetry and the acoustic sum rule, and find the modes."}, "notes": ["VASP calculated the vibrations at Γ from displacements in BEEF-vdW, for the relaxed crystal, in its magnetic order."], "values": {"lowest_optical_vibration_at_Γ_in_cm⁻¹": 184, "highest_vibration_at_Γ_without_the_longitudinal_shift_in_cm⁻¹": 1141}, "structure": {"cell": {"a": 4.679, "c": 14.731}, "sites": [["Fe", "6b", 0, 0, 0], ["B", "6a", 0, 0, 0.25], ["O", "18e", 0.2961, 0, 0.25]], "relaxed_in": "BEEF-vdW", "starting_structure": "a measured one from the Crystallography Open Database"}, "notes_on_the_results": {"notes": ["Optical vibrations at Γ in cm⁻¹, each with the element that has the largest share of its kinetic energy: 184 (50% Fe), 189 (×2, 83% Fe), 239 (×2, 52% O), 242 (×2, 86% O), 285 (×2, 77% O), 291 (100% Fe), 341 (×2, 99% O), 341 (80% O), 350 (95% O), 428 (84% O), 593 (×2, 91% O), 606 (×2, 90% O), 662 (79% B), 697 (63% B), 887 (100% O), 893 (100% O), 1125 (×2, 75% B), 1141 (×2, 75% B). In a polar crystal these are the transverse frequencies.", "Each element's frequency in cm⁻¹, if one of its atoms moved in every primitive cell, all in step, with the other atoms held, as a root mean square over sites and directions: Fe 211, B 889 and O 543. The root mean square of all the frequencies at Γ, with the three acoustic ones as zero, is 587 cm⁻¹."]}, "run_times": {"this_calculation": ["VASP, BEEF-vdW forces in one displaced cell for Γ phonons, 5 runs (10 atoms, 245 k-points, spin-polarised): 4.0 to 5.4 min each on 16 vCPUs, summing to 24 min."]}}